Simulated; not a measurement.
{"formula": "La2O3", "space_group": "P-3m1", "property": "a dopant's or impurity's charge states, levels and formation energy", "of": {"defect": "Hf on La's site"}, "series": ["Guests on La's site in La2O3 (P-3m1)", "Hf on La's site in different crystals"], "results": {"r²SCAN": {"method": {"name": "r²SCAN supercell at one k-point, searched from several starting structures in PBEsol, corrected for its size, and set against HSE06's band edges, with the energies of the states that are stable or nearly so from a larger supercell of 120 atoms", "program": "VASP 6.6.1 for the supercells and the alignment of the band edges, and our DFT code for the host's permittivities, gap in HSE06 and competing phases, with our own scripts for the search, the relaxations and the size correction", "known_error": "As it's run here, against 33 measured levels of 4d and 5d metals on a site (21 in Si or Ge), this method was 0.18 eV off on average, or 14% of the gap (35% at worst), and mostly too high, where guessing mid-gap is 26% off. Any that it didn't find in the gap (5) count as at its edge. That passed our mark. As it's run here, 16 levels of single donors were 0.12 eV from measured ones on average, or 39% of their mean depth. It gave no value for 4 more, which may be the harder ones. The tests of the method as it's run here weren't blind: the calculation, and our rules for which values count, were refined after results on those cases had been seen, though nothing was fitted to them. With earlier builds and no larger supercell, a blind test missed our pass mark on 20 donors, whose depths were 0.15 eV from measured ones on average (75% of the mean depth). Formation energies were checked only for 8 interstitial 3d metals in Si, and were 0.43 eV (16%) from measured ones on average, and mostly too low.", "formation_energies": "They are VASP's, all raised by 0.09 eV, which is our DFT code's difference from it on single points at a charge of +1, each with its own elements. That is because VASP's PAW files here are lighter."}, "values": {"host_band_gap_in_HSE06_eV": 5.28, "stable_charges": null, "transition_levels": [{"charges": "+1/0", "above_valence_band_eV": null, "below_conduction_band_eV": null}], "formation_energy_with_fermi_level_at_valence_band_top_eV": {"+1": -3.06, "0": null}, "formation_energy_with_fermi_level_in_mid_gap_eV": -0.42, "growth_for_these_energies": {"favours_the_defect": "most", "chemical_potentials_from_elements_at_0_K_eV": {"Hf": -0.01, "La": -0.23}, "in_equilibrium_with": ["solid Hf₆O (structure by analogy)", "solid La₂Hf₂O₇ from the Materials Project"]}}, "bader_charges": {"method": "Bader's partition of r²SCAN's density in our DFT code, on VASP's structures and spins, in units of e. They are usually much smaller than formal charges.", "by_the_cell's_charge": {"+1": {"guest": 2.68, "atom_that_it_replaces": 2.09, "nearest_neighbours": [{"element": "O", "count": 6, "mean_charge": -1.41, "in_the_perfect_crystal": -1.4}]}, "−1": {"guest": 1.82, "atom_that_it_replaces": 2.09, "nearest_neighbours": [{"element": "O", "count": 4, "mean_charge": -1.4, "in_the_perfect_crystal": -1.39}]}}}, "second_code": {"method": "Our DFT code repeated the stable states in r²SCAN as single points on VASP's structures and spins, with its own PAW files and its own energies of the elements. It then searched each for a lower electronic state, with the spin free and the atoms held. The structures, the band edges, any change in a larger supercell and any hydrogen-like estimate are taken from the first calculation, so those aren't checked.", "formation_energy_from_the_elements_in_mid_gap": {"VASP_eV": -0.3, "dft_eV": -0.21, "difference_as_percent": 30.3}, "search_by_charge": {"+1": "It found no state more than 0.05 eV lower.", "−1": "It found no state more than 0.05 eV lower."}}}, "HSE06": {"method": {"name": "HSE06 supercell at one k-point, with the atoms relaxed from where r²SCAN left them after a search in PBEsol, and corrected for its size, with r²SCAN's changes of energy in a larger supercell of 120 atoms", "program": "Our DFT code, after the semilocal runs in VASP 6.6.1, with our own scripts for the search, the relaxations and the size correction", "known_error": "As it's run here, against 33 measured levels of 4d and 5d metals on a site (21 in Si or Ge), this method was 0.12 eV off on average, or 10% of the gap (32% at worst), and mostly too high, where guessing mid-gap is 26% off. Any that it didn't find in the gap (6) count as at its edge. That passed our mark. As it's run here, 19 levels of single donors were 0.10 eV from measured ones on average, or 32% of their mean depth. It gave no value for 1 more, which may be the harder ones. The tests of the method as it's run here weren't blind: the calculation, and our rules for which values count, were refined after results on those cases had been seen, though nothing was fitted to them. With an earlier build of VASP, no larger supercell and the atoms held, a blind test missed our pass mark on 20 donors, whose depths were 0.13 eV from measured ones on average (59% of the mean depth)."}, "values": {"host_band_gap_eV": 5.23, "stable_charges": null, "transition_levels": [{"charges": "+1/-1", "above_valence_band_eV": null, "below_conduction_band_eV": null}]}}, "DD-RSH-CAM": {"method": {"name": "DD-RSH-CAM supercell at one k-point, with the atoms relaxed from where r²SCAN left them after a search in PBEsol, and corrected for its size, with r²SCAN's changes of energy in a larger supercell of 120 atoms", "program": "Our DFT code, after the semilocal runs in VASP 6.6.1, with our own scripts for the search, the relaxations and the size correction", "known_error": "As it's run here, against 31 measured levels of 4d and 5d metals on a site (21 in Si or Ge), this method was 0.17 eV off on average, or 13% of the gap (32% at worst), and mostly too high, where guessing mid-gap is 25% off. Any that it didn't find in the gap (6) count as at its edge. That passed our mark. It gave no value for 2 more. As it's run here, 20 levels of single donors were 0.15 eV from measured ones on average, or 50% of their mean depth, and mostly too deep. The tests of the method as it's run here weren't blind: the calculation, and our rules for which values count, were refined after results on those cases had been seen, though nothing was fitted to them. With an earlier build of VASP, no larger supercell and the atoms held, a blind test missed our pass mark on 17 donors, whose depths were 0.19 eV from measured ones on average (79% of the mean depth)."}, "values": {"host_band_gap_eV": 6.23, "stable_charges": null, "transition_levels": [{"charges": "+1/-1", "above_valence_band_eV": null, "below_conduction_band_eV": null}]}}}, "agreement": "No functional gave this defect settled charges or levels, so there are none to compare.", "formation_energy_from_the_elements_in_mid_gap": {"about": "The guest comes from its element at 0 K, and any atom that it replaces returns to its own, so no compound limits their chemical potentials. The Fermi level is in the middle of HSE06's gap, and each method has its own lowest charge there. The elements have r²SCAN's structures and magnetic orders in each method, but for weak moments and moves worth under 0.05 eV, and any change that r²SCAN found in a larger supercell is added in each. Unless it's noted otherwise, the r²SCAN and rev-vdW-DF2 values are VASP's, shifted by our DFT code's difference from it on single points in r²SCAN. The HSE06 value comes from the same code and supercells as its levels, with no dispersion forces. The rev-vdW-DF2 value comes from single points in VASP on r²SCAN's structures and spins, at each charge within 0.5 eV of the lowest in r²SCAN. HSE06's and rev-vdW-DF2's formation energies haven't been checked against measurements. HSE06's value rests on elemental Hf and La, and a hybrid is poorly suited to a metal with partly filled d bands.", "r²SCAN": {"program": "VASP, shifted towards our DFT code", "charge": 1, "energy_eV": -0.21}, "HSE06": {"program": "our DFT code", "charge": 1, "energy_eV": -0.32, "by_charge_with_fermi_level_at_valence_band_top_eV": {"+1": -2.94}}, "rev-vdW-DF2": {"program": "VASP, shifted towards our DFT code", "charge": 1, "energy_eV": 0.12}, "agreement": {"on_the_sign": "they disagree", "spread_eV": 0.44, "spread_as_percent_of_the_mean_size": 203}}, "explaining_quantities": {"about": "These are for the first supercell, and the charges that came out stable, except those whose energy is only an estimate. Each functional relaxes from the last one's structure, and stops once it's predicted to gain under 8 meV more (16 in r²SCAN, after its first step), so distances may be a few hundredths of an Å off its own minimum, or still the last one's. One k-point can split bonds that should be equal, by as much as 6% for a soft centre in a narrow gap, and so a splitting of that size doesn't show a real distortion. A guest's move off its site may be false too. Orbitals are Kohn–Sham ones at the supercell's one k-point, which misses the band edges, and count from that functional's own valence-band top with no correction for the cell's charge, so they aren't transition levels. The nearest atoms needn't all be bonded.", "host_band_edges_on_r²SCAN's_structure_with_the_mean_potentials_aligned": {"r²SCAN": {"valence_band_top_eV": 0.0, "conduction_band_bottom_eV": 4.24}, "HSE06": {"valence_band_top_eV": -0.69, "conduction_band_bottom_eV": 4.59}}, "host_static_permittivity_in_r²SCAN_principal_values": [26.0, 26.0, 26.7], "r²SCAN": {"moments_and_shares": "within VASP's atomic spheres", "nearest_atoms_of_the_replaced_atom_Å": {"O": [2.36, 2.36, 2.36, 2.45, 2.73, 2.73, 2.73]}, "by_charge": {"+1": {"is_settled": false, "nearest_atoms_Å": {"O": [2.12, 2.12, 2.12, 2.16, 2.16, 2.16], "La": [3.63]}, "guest_off_its_site_Å": 0.21, "largest_move_of_a_host_atom_Å": 1.07, "the_cell's_moment_μB": 0, "highest_filled_orbital": {"eV": 0.02, "percent_on_the_guest": 0}, "lowest_empty_orbital": {"eV": 4.3, "percent_on_the_guest": 1}}, "-1": {"is_settled": false, "nearest_atoms_Å": {"O": [2.02, 2.03, 2.06, 2.12, 2.83], "La": [3.4, 3.4]}, "guest_off_its_site_Å": 0.69, "largest_move_of_a_host_atom_Å": 0.43, "the_cell's_moment_μB": 0, "highest_filled_orbital": {"eV": 3.24, "percent_on_the_guest": 43}, "lowest_empty_orbital": {"eV": 4.36, "percent_on_the_guest": 4}}}}, "HSE06": {"moments_and_shares": "Hirshfeld's and Voronoi's, in our DFT code", "nearest_atoms_of_the_replaced_atom_Å": {"O": [2.36, 2.36, 2.36, 2.44, 2.73, 2.73, 2.73]}, "by_charge": {"+1": {"is_settled": false, "nearest_atoms_Å": {"O": [2.13, 2.13, 2.13, 2.17, 2.17, 2.17], "La": [3.62]}, "guest_off_its_site_Å": 0.23, "largest_move_of_a_host_atom_Å": 1.06, "the_cell's_moment_μB": 0, "highest_filled_orbital": {"eV": 0.0, "percent_on_the_guest": 0}, "lowest_empty_orbital": {"eV": 5.37, "percent_on_the_guest": 1}}, "-1": {"is_settled": false, "nearest_atoms_Å": {"O": [2.03, 2.04, 2.07, 2.13, 2.84], "La": [3.39, 3.39]}, "guest_off_its_site_Å": 0.69, "largest_move_of_a_host_atom_Å": 0.43, "the_cell's_moment_μB": 0, "highest_filled_orbital": {"eV": 3.71, "percent_on_the_guest": 35}, "lowest_empty_orbital": {"eV": 5.41, "percent_on_the_guest": 6}}}}, "DD-RSH-CAM": {"moments_and_shares": "Hirshfeld's and Voronoi's, in our DFT code", "nearest_atoms_of_the_replaced_atom_Å": {"O": [2.36, 2.36, 2.36, 2.44, 2.73, 2.73, 2.73]}, "by_charge": {"+1": {"is_settled": false, "nearest_atoms_Å": {"O": [2.13, 2.13, 2.13, 2.16, 2.16, 2.16], "La": [3.64]}, "guest_off_its_site_Å": 0.23, "largest_move_of_a_host_atom_Å": 1.06, "the_cell's_moment_μB": 0, "highest_filled_orbital": {"eV": 0.0, "percent_on_the_guest": 0}, "lowest_empty_orbital": {"eV": 6.39, "percent_on_the_guest": 0}}, "-1": {"is_settled": false, "nearest_atoms_Å": {"O": [2.03, 2.03, 2.06, 2.12, 2.87], "La": [3.37, 3.38]}, "guest_off_its_site_Å": 0.7, "largest_move_of_a_host_atom_Å": 0.44, "the_cell's_moment_μB": 0, "highest_filled_orbital": {"eV": 4.04, "percent_on_the_guest": 36}, "lowest_empty_orbital": {"eV": 6.46, "percent_on_the_guest": 6}}}}}, "structure": {"host": {"relaxed_in": "r²SCAN", "relaxed_by": "our DFT code", "cell": {"a": 3.935, "c": 6.127}, "sites": [["La", "2d", "1/3", "2/3", 0.2462], ["O", "1a", 0, 0, 0], ["O", "2d", "1/3", "2/3", 0.6461]], "starting_structure": "a calculated one from the Materials Project"}, "defect_in_r²SCAN": {"supercell_vectors_Å": [[7.871, 0.0, -6.127], [-3.935, 6.816, -6.127], [3.935, 6.816, 6.127]], "the_16_nearest_atoms_from_the_guest_by_charge_Å": {"+1, not settled": [["O", 1.58, -0.95, 1.03], ["O", 0.03, 1.85, 1.03], ["O", -1.62, -0.9, 1.03], ["O", 1.56, 0.88, -1.21], ["O", -1.54, 0.91, -1.21], ["O", -0.02, -1.79, -1.21], ["La", 0.0, 2.22, -2.87], ["La", 1.92, -1.11, -2.88], ["La", -1.92, -1.11, -2.88], ["O", 0.0, 0.0, -3.69], ["O", 0.0, 0.0, 3.73], ["La", 1.86, 3.33, 0.25], ["La", 1.95, -3.28, 0.25], ["La", -3.82, -0.06, 0.24], ["La", 3.83, -0.05, 0.24], ["La", -1.87, 3.35, 0.24]], "-1, not settled": [["O", 1.32, -1.51, 0.23], ["O", -0.65, 1.9, 0.27], ["O", 1.16, 0.68, -1.57], ["O", -0.56, -0.34, 2.02], ["O", -2.46, -1.36, 0.29], ["La", -0.45, 1.93, 2.76], ["La", 1.43, 3.07, -0.28], ["La", 1.45, -1.39, 2.74], ["La", 3.39, -0.32, -0.29], ["O", -2.71, 1.03, -1.99], ["O", -0.5, -2.89, -2.02], ["La", -0.62, 1.95, -3.3], ["La", 1.38, -1.52, -3.31], ["La", -2.5, -1.41, 2.74], ["O", 3.49, 2.0, 0.19], ["La", -2.54, 3.13, -0.36]]}}}, "notes": {"on all the methods": ["Charges from +1 to −1 were calculated, in a supercell of 60 atoms whose images lie 10.0 Å apart. There, at one mean-value k-point, away from Γ, VASP relaxed 53 defect structures with PBEsol, and then, with r²SCAN, the best at each charge that the defect held. A relaxation stops, often at its first step in the second functional, once it is predicted to gain under 4 meV more in the first or 8 meV in the second (16 after its first step), and that gain is counted. One that runs out of steps may have up to 50 meV left. The size correction (after Kumagai and Oba) uses a static permittivity of 26 to 27 by axis. Of the structures in PBEsol, 36 began from random distortions, at charges of +1, 0 and −1. Where PBEsol left other forms near the best there, the lowest few were relaxed in r²SCAN too. Last, four in PBEsol began from the best structure of a nearby charge. That stage found no clearly lower state that is counted. Since the first supercell's size can decide between close structures, two more of them, at a charge of +1, were relaxed in r²SCAN in a larger one too. No clearly lower state came of that.", "Only the nearest neighbours are listed, so longer bonds may be left out.", "Every value leaves out spin–orbit coupling, which in r²SCAN hardly changes the host's gap. It is strong in the 5d shell of Hf, so any level or spin that involves that shell is less sure.", "The host was relaxed with its symmetry kept. On a coarser k-mesh that both codes took, VASP's gap with the supercell's PAW files differs from our DFT code's in HSE06 by +0.012 eV (+0.2%), and in DD-RSH-CAM by +0.013 eV (+0.2%).", "DD-RSH-CAM's share of exact exchange comes from the electronic permittivity in r²SCAN, and wasn't made self-consistent. Fitted to the screening in the random-phase approximation on r²SCAN's bands, its inverse range is 1.44 Å⁻¹.", "The search can still miss a lower structure. In 91 settled defects of a random sample, twelve further random starting structures at each charge that they held lowered the least energy at some Fermi level by over 0.1 eV in 11, in r²SCAN's first supercell. The median of those falls was 0.4 eV (17% of the gap), and the largest 1.9 eV. Counting unstable charges too, 27 of 424 states fell by over 0.1 eV. This record's values include no such further random structures.", "To scale any error here, 0.1 eV is 1.9% of this crystal's gap in HSE06. The tests and other runs of ours that the methods' notes cite mostly used earlier builds of the programs."], "on r²SCAN": ["Aligned by the mean electrostatic potential, HSE06's valence-band top lies 0.69 eV below r²SCAN's, and its conduction-band bottom 0.35 eV above r²SCAN's, whose gap is 4.24 eV with the supercell's settings. Unless it is said below, a deep level stays put while those edges move, so its depth changes by that edge's shift.", "With r²SCAN, VASP also relaxed the states that are stable or nearly so in a larger supercell, of 120 atoms whose images lie 13.6 Å apart, and corrected them likewise. That changed their energies by −0.05 eV at +1 and −0.17 eV at −1. The results include those changes, while the structures are the first cell's. Any other charge takes the change of the nearest one that was repeated. Counting from the valence-band top, the first cell alone gave (+1/−1) unsettled at 4.84 eV.", "The level (+1/0) isn't settled: at a charge of 0, the search for a trapped electron found, as its lowest, one that has at most a quarter of its orbital on any one atom, and whose depth this method can't give. Such a carrier can still be a small polaron that one atom shares with its neighbours. By r²SCAN or r²SCAN+rVV10, with the self-interaction taken out, most that we examined had over two thirds of their orbital on seven atoms. Whatever that state's energy, the charges +1 and −1 cross 4.78 eV above the valence-band top and 0.50 eV below the conduction-band bottom, so the donor level is at least that deep.", "At a charge of +1, it has 6 O at 2.12 to 2.16 Å, where La had 7 O at 2.37 to 2.73 Å (of which 1 O is now 3.73 Å away), and one O atom has moved 1.1 Å away from the defect's site. At a charge of −1, it has 4 O at 2.02 to 2.12 Å, where La had 7 O at 2.37 to 2.73 Å (of which 3 O are now 2.83 to 3.56 Å away), and lies 0.7 Å off the site.", "Where Hf has a partly filled d or f shell, its levels are less sure, since r²SCAN misplaces such a shell. Much of the conduction-band bottom lies on La, whose 4f levels r²SCAN misplaces, so the defect's levels are less sure than usual.", "These further numbers aren't settled. A state at a charge of 0 isn't counted, since a carrier might trap itself more deeply. If it is counted, then by r²SCAN's own states, at +1, 0 and −1, (+1/0) lies 0.71 eV below the conduction-band bottom, and (0/−1) lies 0.30 eV below the conduction-band bottom. At a charge of 0 the search for a trapped electron found one that is bound by 0.69 eV, but only 20% of it lies on its leading atom. The distortion that traps the electron costs 0.84 eV, so that its light would peak at 3.75 eV.", "Whether a charge more negative than 0 is stable isn't known, since that turns on an energy that this method can't give.", "These numbers aren't settled, and are only for information. The charges that came out stable are +1 and −1. With the Fermi level at the valence-band top, the formation energy came out at 2.19 eV or less at a charge of 0 and 6.50 eV at −1. A bound isn't a run's energy, but that of the next charge with a weakly bound carrier added. Counted from the valence-band top, the runs put the level (+1/−1) at 4.78 eV.", "O₂ is taken as no richer than at 1000 K and 1 bar, and all else is at 0 K. With the Fermi level less than 3.06 eV above the valence-band top its energy is below zero, so it would form until it had pushed the Fermi level back.", "HSE06 often makes so wide a gap too narrow, by a few tenths of an eV or, in the widest, by over 2 eV, so levels may lie further from one edge or both than is given, and one just inside the true gap may be missed. The edges' error also passes into the formation energies of charged states, and of those with a shallow or localised carrier.", "The chemical potentials rest on energies at 0 K in r²SCAN, by our DFT code, of the elements, the host and any competing phases, each relaxed within its symmetry and searched for lower magnetic states in small cells. Those phases were picked from lists of known and predicted crystals by earlier calculations and learned potentials' estimates, so one may have been missed. Unmeasured cells that seem to be only the host with a little of the guest weren't counted.", "The potentials depend on a compound of which our lists have no measured structure. If it isn't really so stable, the defect would usually cost less."], "on HSE06": ["Our DFT code then relaxed the perfect cell and three of the defect's structures in HSE06, on the same lattice. The perfect cell's atoms moved by up to 0.01 Å, which gained 0.01 eV, and the defect's structures were given the same moves beforehand. The valence-band top and the gap of 5.23 eV are HSE06's by our DFT code for the crystal's own cell, whose atoms were relaxed likewise, but on a k-mesh and with its symmetry kept. That narrowed the gap by 0.05 eV.", "At each structure's end our DFT code searched for a lower electronic state, with the net spin free. The atoms were held in that search, so it can miss a state that is lower only once they have moved. For the states that count it found none more than 0.03 eV lower.", "With r²SCAN, VASP also relaxed the states that are stable or nearly so in a larger supercell, of 120 atoms whose images lie 13.6 Å apart, and corrected them likewise. That changed their energies by −0.05 eV at +1 and −0.17 eV at −1. HSE06 wasn't run in that cell, and its energies at those charges are given the same changes. Any other charge takes the change of the nearest one that was repeated.", "As the Fermi level rises through the gap, the defect's charge seems to go from +1 to −1. (+1/−1) isn't settled: at a charge of 0, the search for a trapped electron found, as its lowest, one that has at most a quarter of its orbital on any one atom, and whose depth this method can't give. Such a carrier can still be a small polaron that one atom shares with its neighbours. By r²SCAN or r²SCAN+rVV10, with the self-interaction taken out, most that we examined had over two thirds of their orbital on seven atoms. Whatever that state's energy, the charges +1 and −1 cross 4.81 eV above the valence-band top and 0.42 eV below the conduction-band bottom, so the donor level is at least that deep. The charge of −1 may not be stable at all, since the state at a charge of 0 may lie lower.", "Counting from the valence-band top, the study from r²SCAN's energies, in HSE06's gap of 5.28 eV on r²SCAN's structure, has (+1/−1) unsettled at 4.78 eV. Not all of that study's levels are settled.", "At a charge of +1, it has 6 O at 2.13 to 2.17 Å, where La had 7 O at 2.36 to 2.73 Å (of which 1 O is now 3.73 Å away), and one O atom has moved 1.1 Å away from the defect's site. At a charge of −1, it has 4 O at 2.03 to 2.13 Å, where La had 7 O at 2.36 to 2.73 Å (of which 3 O are now 2.84 to 3.56 Å away), and lies 0.7 Å off the site.", "The defect's own relaxation in HSE06 gained 0.03 eV at +1 and 0.02 eV at −1.", "Where Hf has a partly filled d or f shell, its levels are less sure, since its starting structures and spins come from semilocal functionals, and a hybrid too can misplace such a shell. Much of the conduction-band bottom lies on La, whose 4f levels r²SCAN misplaces, so the defect's levels are less sure than usual.", "These further numbers aren't settled. A state at a charge of 0 isn't counted, since a carrier is held only weakly or loosely, and a distortion that wasn't calculated might trap it. If it is counted, then by HSE06's own states, at +1, 0 and −1, (+1/0) lies 0.58 eV below the conduction-band bottom, and (0/−1) lies 0.26 eV below the conduction-band bottom.", "HSE06 often makes so wide a gap too narrow, by a few tenths of an eV or, in the widest, by over 2 eV, so levels may lie further from one edge or both than is given, and one just inside the true gap may be missed."], "on DD-RSH-CAM": ["Our DFT code then relaxed the perfect cell and three of the defect's structures in DD-RSH-CAM, on the same lattice. The perfect cell's atoms moved by up to 0.01 Å, which gained 0.03 eV, and the defect's structures were given the same moves beforehand. The valence-band top and the gap of 6.23 eV are DD-RSH-CAM's by our DFT code for the crystal's own cell, whose atoms were relaxed likewise, but on a k-mesh and with its symmetry kept. That narrowed the gap by 0.07 eV. DD-RSH-CAM's share of exact exchange falls from 100% at short range to 22% at long range, which is the inverse of the crystal's electronic permittivity, and is half way between at 0.3 Å.", "At each structure's end our DFT code searched for a lower electronic state, with the net spin free. The atoms were held in that search, so it can miss a state that is lower only once they have moved. For the states that count it found none more than 0.03 eV lower.", "With r²SCAN, VASP also relaxed the states that are stable or nearly so in a larger supercell, of 120 atoms whose images lie 13.6 Å apart, and corrected them likewise. That changed their energies by −0.05 eV at +1 and −0.17 eV at −1. DD-RSH-CAM wasn't run in that cell, and its energies at those charges are given the same changes. Any other charge takes the change of the nearest one that was repeated.", "As the Fermi level rises through the gap, the defect's charge seems to go from +1 to −1. (+1/−1) isn't settled: at a charge of 0, the search for a trapped electron found, as its lowest, one that has at most a quarter of its orbital on any one atom, and whose depth this method can't give. Such a carrier can still be a small polaron that one atom shares with its neighbours. By r²SCAN or r²SCAN+rVV10, with the self-interaction taken out, most that we examined had over two thirds of their orbital on seven atoms. Whatever that state's energy, the charges +1 and −1 cross 5.54 eV above the valence-band top and 0.69 eV below the conduction-band bottom, so the donor level is at least that deep. The charge of −1 may not be stable at all, since the state at a charge of 0 may lie lower.", "Counting from the valence-band top, the study from r²SCAN's energies, in HSE06's gap of 5.3 eV, has (+1/−1) unsettled at 4.78 eV. Not all of that study's levels are settled.", "At a charge of +1, it has 6 O at 2.13 to 2.16 Å, where La had 7 O at 2.36 to 2.73 Å (of which 1 O is now 3.73 Å away), and one O atom has moved 1.1 Å away from the defect's site. At a charge of −1, it has 4 O at 2.03 to 2.12 Å, where La had 7 O at 2.36 to 2.73 Å (of which 3 O are now 2.87 to 3.58 Å away), and lies 0.7 Å off the site.", "The defect's own relaxation in DD-RSH-CAM gained 0.04 eV at +1 and 0.02 eV at −1.", "Where Hf has a partly filled d or f shell, its levels are less sure, since its starting structures and spins come from semilocal functionals, and a hybrid too can misplace such a shell. Much of the conduction-band bottom lies on La, whose 4f levels r²SCAN misplaces, so the defect's levels are less sure than usual.", "These further numbers aren't settled. A state at a charge of 0 isn't counted, since a carrier is held only weakly or loosely, and a distortion that wasn't calculated might trap it. If it is counted, then by DD-RSH-CAM's own states, at +1, 0 and −1, (+1/0) lies 0.88 eV below the conduction-band bottom, and (0/−1) lies 0.51 eV below the conduction-band bottom.", "In our tests on oxides of Zn, Cd or main-group metals, DD-RSH-CAM's gap was usually wider than the measured one, in nine of them by 0.7 eV on average. So this gap may be too wide, and levels may lie nearer one edge or both than is given."]}, "run_times": ["HSE06 single point, with a search for lower states, in our DFT code (60 atoms): 315 s on 8 vCPUs (AMD EPYC).", "HSE06 relaxation, with a search for lower states, in our DFT code, 4 runs (60 atoms): 194 to 1,132 s each on 8 vCPUs (AMD EPYC, Intel Xeon).", "HSE06 band edges of the host in our DFT code (5 atoms): 12 s on 16 vCPUs (AMD EPYC).", "HSE06 relaxation of the host's own cell in our DFT code (5 atoms): 23 s on 8 vCPUs (AMD EPYC).", "HSE06 band edges of the host in our DFT code (5 atoms): 26 s on 8 vCPUs (AMD EPYC).", "DD-RSH-CAM single point, with a search for lower states, in our DFT code (60 atoms): 382 s on 8 vCPUs (AMD EPYC).", "DD-RSH-CAM relaxation, with a search for lower states, in our DFT code, 4 runs (60 atoms): 399 to 2,172 s each on 8 vCPUs (AMD EPYC, Intel Xeon).", "DD-RSH-CAM band edges of the host in our DFT code (5 atoms): 14 s on 16 vCPUs (AMD EPYC).", "DD-RSH-CAM relaxation of the host's own cell in our DFT code (5 atoms): 40 s on 8 vCPUs (Intel Xeon).", "DD-RSH-CAM band edges of the host in our DFT code (5 atoms): 98 s on 8 vCPUs (Intel Xeon).", "HSE06 single point of a reference in our DFT code, 2 runs (2 to 4 atoms): 61 to 67 s each on 8 vCPUs (AMD EPYC).", "r²SCAN single point, with a search for lower states, in our DFT code, 3 runs (60 atoms): 45 to 92 s each on 8 vCPUs (AMD EPYC, Intel Xeon).", "r²SCAN single point of a reference in our DFT code, 2 runs (2 to 4 atoms): 5 to 7 s each on 8 vCPUs (AMD EPYC)."]}